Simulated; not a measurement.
{"formula": "GaCr5Se8", "space_group": "F-43m", "property": "lattice thermal conductivity", "of": {"temperature_K": 600}, "method": {"name": "the phonons' Boltzmann equation with three-phonon, four-phonon and isotope scattering but none by electrons or spins, and wave-like tunnelling between branches, on forces from r²SCAN", "program": "The DFT code, phono3py 4.13 and FourPhonon 1.3, with our own scripts for the force constants", "known_error": "In our test of r²SCAN near 300 K on 44 crystals that are bonded in three dimensions, it lay typically 13% above single crystals' measured values and 50% above polycrystals', and one in ten was off by a factor of 2. None of those was a metal or a magnet, or held hydrogen."}, "notes": ["The crystal is taken as perfectly ordered, and any mixing of its elements on one kind of site, as in a solid solution, would usually lower the conductivity, and greatly if their masses differ widely.", "The conductivity is a mean over directions, for the perfect lattice as it is at 0 K, whether or not that survives to this temperature.", "The force constants were fitted to the forces in 56 randomly displaced supercells, without the long-range forces of Born charges, which need a gap.", "The forces are those of the ferromagnetic state that was calculated, at 0 K. Heat that the spins carry is left out, and so is their scattering of phonons. That scattering would lower the lattice's part, above all where the spins are disordered.", "In r²SCAN the crystal has no gap, or one of under 0.1 eV. Heat that electrons carry, which is most of a good metal's, is left out, and so is their scattering of phonons. In our test, InAs, InSb and black phosphorus, whose calculated gaps are under 0.1 eV, came within 13% of their measured conductivities. Cu, TiC and θ-TaN came within 15% of the lattice's part in published calculations that have that scattering, but W was 4 times as high. Al was about 2 to 3.5 times as high as published even without it. TiN, HfN, TaC and NbC, which were checked for their high values, were 4 to 9 times as high as published lattice parts.", "The strongest bonds set the cubic forces' share, which says little of a loosely held atom.", "The carriers' medians are weighted by the heat that each mode carries, and that of the free path needn't be the product of the other two. These medians follow whichever modes still carry the heat, so more scattering can raise them.", "Branches are counted from the lowest at each wavevector.", "The phonons' mesh has 729 wavevectors, and a listed mode's share of the heat is that of all its equivalent wavevectors together. The modes nearest Γ also stand for the longer waves that the mesh misses, so their shares, and those of the lowest frequencies, depend on the mesh.", "Tunnelling between branches is in the conductivity, and is left out of the shares of the heat and of the medians.", "An element's sites are numbered in the order in which the structure lists them.", "The heat capacity and the diffusivity too are the vibrations' alone.", "The supercells' electrons are smeared by 0.2 eV, which weakens any anomaly that comes from the Fermi surface.", "Wavevectors q are in the reciprocal axes of the conventional cell.", "The remaining notes are on the crystal's structure and ground state.", "Without a U, r²SCAN can turn an insulating sulfide or selenide with moments into a metal, as r²SCAN did GaV₄S₈ in our tests, though most such metals had no gap in HSE06 either.", "r²SCAN can give a metal moments that are too large, or that the real one lacks, and can choose the wrong order.", "r²SCAN's large moments on Cr made several metals' volumes over 5% too large in our tests."], "structure": {"cell": {"a": 10.612}, "sites": [["Ga", "4a", 0, 0, 0], ["Cr", "4c", 0.25, 0.25, 0.25], ["Cr", "16e", 0.6218, 0.6218, 0.6218], ["Se", "16e", 0.385, 0.385, 0.385], ["Se", "16e", 0.8664, 0.8664, 0.8664]], "relaxed_in": "r²SCAN", "starting_structure": "a calculated one from the Alexandria database"}, "values": {"conductivity_W_per_m_K": 4.2, "isotopically_pure_conductivity_W_per_m_K": 4.3, "conductivity_in_100_nm_grains_W_per_m_K": 2.6, "frequency_below_which_heat_is_carried_in_100_nm_grains_cm-1": {"50%": 54, "90%": 120}, "percent_of_heat_by_the_lowest_three_branches_in_100_nm_grains": 73, "lattice_thermal_diffusivity_mm2_per_s": 2.2, "isochoric_heat_capacity_MJ_per_m3_K": 1.91, "heat_carriers": {"median_free_path_nm": 45, "median_speed_km_per_s": 2.3, "median_lifetime_ps": 16, "percent_of_heat_capacity_that_carries_half_the_heat": 0.78}, "frequency_below_which_heat_is_carried_cm-1": {"50%": 46, "90%": 105}, "percent_of_heat_by_frequency_cm-1": {"0 to 20": 15, "20 to 40": 29, "40 to 60": 28, "60 to 80": 12, "80 to 100": 5, "100 to 120": 5, "120 to 140": 3, "over 140": 4}, "percent_of_heat_by_branch": {"1": 24, "2": 33, "3": 26, "4": 2, "5": 2, "6": 2, "7 to 42": 12}, "modes_that_carry_the_most_heat": [{"branch": 3, "at": "q = (1/9, 1/9, 1/9)", "equivalent_wavevectors": 8, "frequency_cm-1": 29, "speed_km_per_s": 4.8, "lifetime_ps": 48, "percent_of_heat": 7.5}, {"branch": 2, "at": "q = (2/9, 0, 0)", "equivalent_wavevectors": 6, "frequency_cm-1": 18, "speed_km_per_s": 2.6, "lifetime_ps": 150, "percent_of_heat": 4.7}, {"branch": 1, "at": "q = (2/9, 0, 0)", "equivalent_wavevectors": 6, "frequency_cm-1": 18, "speed_km_per_s": 2.6, "lifetime_ps": 150, "percent_of_heat": 4.7}, {"branch": 3, "at": "q = (1/3, 1/9, 1/9)", "equivalent_wavevectors": 24, "frequency_cm-1": 52, "speed_km_per_s": 4.2, "lifetime_ps": 15, "percent_of_heat": 3.8}, {"branch": 3, "at": "q = (2/9, 0, 0)", "equivalent_wavevectors": 6, "frequency_cm-1": 31, "speed_km_per_s": 4.3, "lifetime_ps": 38, "percent_of_heat": 3.4}, {"branch": 1, "at": "q = (1/9, 1/9, 1/9)", "equivalent_wavevectors": 8, "frequency_cm-1": 14, "speed_km_per_s": 2.3, "lifetime_ps": 86, "percent_of_heat": 3.0}, {"branch": 2, "at": "q = (1/9, 1/9, 1/9)", "equivalent_wavevectors": 8, "frequency_cm-1": 14, "speed_km_per_s": 2.3, "lifetime_ps": 86, "percent_of_heat": 3.0}, {"branch": 3, "at": "q = (2/9, 2/9, 0)", "equivalent_wavevectors": 12, "frequency_cm-1": 46, "speed_km_per_s": 4.4, "lifetime_ps": 20, "percent_of_heat": 3.0}], "heat_capacity_weighted_anharmonic_linewidth_percent_of_frequency": 1.6, "cubic_forces_at_classical_thermal_displacements_percent_of_harmonic": 26, "four_phonon_percent_of_heat_carrying_phonons_scattering": 9, "tunnelling_percent_of_conductivity": 5}, "ground_state": {"method": "r²SCAN", "program": "dft", "energy_above_hull_meV_per_atom": 6, "magnetic_order": "ferromagnetic"}, "notes_on_the_results": {"notes": ["The conductivity would be 10% higher without four-phonon scattering, and 1% lower in the relaxation-time approximation.", "Our own correction for the longest sound waves, which phono3py's mesh samples poorly, gives 13% of the conductivity.", "The grains' walls are taken to scatter every phonon. The conductivity in grains includes 0.21 W/(m K) of tunnelling, which was calculated again with the walls' scattering added to the modes' widths.", "Tunnelling isn't calculated again for the mean values without four-phonon scattering and with one isotope of each element, but is held at 0.21 W/(m K).", "By the fitted force constants, the lowest optical mode at Γ is 95 cm⁻¹, with 70% of its kinetic energy on Se (46% on Se1 and 24% on Se2) and 30% on Cr (30% on Cr2); and the lowest mode of the waves that double the cell, at L, is 50 cm⁻¹, moving the atoms mostly across the wavevector, with 69% of its kinetic energy on Se (40% on Se1 and 29% on Se2) and 28% on Cr (24% on Cr2). A mode can be low because its atoms are heavy, so these shares needn't show which atom is held most loosely.", "A separate calculation of its harmonic spectrum, by frozen waves, found no imaginary mode at its own wavevectors."]}, "run_times": {"this_property": ["Drawing of randomly displaced supercells: 1 s on 4 vCPUs (AMD EPYC).", "r²SCAN single point, 60 runs (spin-polarised): from 49 s (42 atoms, 24 k-points) to 3.3 min (70 atoms, 16 k-points) on 16 vCPUs, summing to 1.7 h.", "phono3py and FourPhonon, phonon Boltzmann transport with three-phonon scattering and randomly sampled four-phonon processes, after a fit of force constants to given forces (14 atoms, 729 three-phonon q-points): 91 s on 16 vCPUs (AMD EPYC).", "Together these used 27 vCPU-hours."]}}